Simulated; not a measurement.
{"formula": "SrTcPH", "space_group": "P4/nmm", "property": "optical response and colour of a metal", "method": {"name": "r²SCAN", "program": "dft", "known_error": "In our tests on 21 metals, its reflectance near 633 nm missed the measured one by 4 percentage points in the median, but by 19 to 28 in copper, TiN and AuAl₂, and in an earlier test by 38 in VN."}, "notes": ["The spectrum is that of independent particles, without local fields or spin–orbit coupling. The free electrons' damping isn't calculated, but taken as 0.1 eV. The transitions between bands are smeared by 0.1 eV, and their lifetimes, which would smooth peaks and dips, are left out.", "A reflectance is a flat surface's at normal incidence, and the colour is that of its mirror reflection in daylight. They and ε are means over polarisations. The film is free-standing and has that mean ε, and the sunlight is AM1.5G. The sphere is far smaller than the wavelength, and a value for a range is a mean over photon energy. The dip is the lowest clear local minimum from 390 to 750 nm, and its place is only rough.", "The lowest plasmon is taken as the first energy at which ε₁ rises through zero with an ε₂ under 2, or under 5 if that zero is sharp. The strongest peak of energy loss can lie far higher."], "values": {"unscreened_plasma_energy_of_free_electrons_eV": 3.57, "least_unscreened_plasma_energy_over_polarisations_eV": 0.92, "polarisation_of_plasmon_and_onset": "across c", "lowest_plasmon_eV": 5.58, "interband_onset_eV": null, "reflectance_percent": {"450 nm": 36, "550 nm": 39, "633 nm": 31, "650 nm": 29}, "permittivity_at_633_nm": {"ε1": 8.6, "ε2": 6.6}, "dip_in_reflectance": {"wavelength_nm": 700, "reflectance_percent": 28}, "interband_ε2": {"0.5 eV": 8.5, "0.75 eV": 10, "1 eV": 8.9, "1.25 eV": 7.8, "1.5 eV": 7.3, "2 eV": 7.1, "3 eV": 7.1, "5 eV": 5.2}, "colour_CIELAB": {"L*": 68, "a*": -8, "b*": 2, "C*": 9}, "sunlight_absorbed_by_an_opaque_piece_percent": 60, "daylight_through_a_10_nm_film_percent": 39, "width_of_hyperbolic_range_eV": 0.08, "absorption_of_a_small_sphere_in_water_um2_per_um3": {"400 to 700 nm": 15, "700 to 1350 nm": 9.0}, "mean_interband_ε2_from_800_to_2500_nm": 9.0}, "structure": {"origin_choice": 2, "cell": {"a": 3.955, "c": 8.889}, "sites": [["Sr", "2c", 0.25, 0.25, 0.3416], ["Tc", "2a", 0.75, 0.25, 0], ["P", "2c", 0.25, 0.25, 0.849], ["H", "2b", 0.75, 0.25, 0.5]], "relaxed_in": "r²SCAN", "starting_structure": "a calculated one from the Alexandria database"}, "ground_state": {"method": "r²SCAN", "program": "dft", "energy_above_hull_meV_per_atom": 0, "magnetic_order": "none"}, "notes_on_the_results": {"notes": ["The free electrons' plasma energy is 3.57 eV (4.3 across c and 0.9 along c). The plasmon is given for light polarised across c, where the crystal conducts best. That polarisation's ε₁ first rises through zero at 1.67 eV, but with an ε₂ of 5.5 that is too damped to count as a plasmon. The lowest zero that is sharp, or has little loss, is the plasmon at 5.58 eV. By axis, the lowest plasmons are: 5.58 eV (a zero at 1.67 eV is too damped) across c and none under 8 eV (a zero at 0.45 eV is too damped) along c.", "Up to 8 eV, the mean ε₂ of the transitions between bands has 5 peaks, of which the lowest in energy and the most prominent are 11 at 0.7 eV, 12 at 2.4 eV, 13 at 3.3 eV and 7.4 at 5.2 eV. For light polarised across c, the ε₂ of the transitions between bands is already over 1 at 0.3 eV, the lowest energy that is looked at, so no onset is given. A clear window, in which it stays under 1 just above the plasmon, is looked for only where the plasmon lies under 5 eV.", "At 633 nm, depending on the polarisation, it reflects 29% across c and 36% along c, a contrast of 7 points.", "Between 0.5 and 5 eV, a small sphere of it in water absorbs with its most prominent peak at 4.40 eV, where its cross-section for each volume is 52 μm² per μm³ and ε is −0.89 + 5.0i for the polarisation that absorbs most. The sphere's plasmon needs ε₁ near −3.5 and a small ε₂.", "From 0.58 eV to 0.66 eV the crystal is hyperbolic: ε₁ is negative for one polarisation and positive for another, and in both larger in size than ε₂. The loss matters least at 0.60 eV, where ε is −28 + 22i across c and 3.4 + 2.7i along c. Its lower end is set by the positive ε₁, and just beyond it ε is 2.9 + 3.1i along c. Its upper end is set by the negative ε₁, and just beyond it ε is −21 + 21i across c."]}, "run_times": {"this_property": ["r²SCAN single point with independent-particle optics (8 atoms, 432 k-points, 94 bands, k·p interpolation between the k-points): 38 s on 4 vCPUs (AMD EPYC)."]}}